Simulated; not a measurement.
{"formula": "Eu2FeH6", "space_group": "Fm-3m", "property": "electronic permittivity and Born charges", "method": {"name": "HSE06 perturbation theory, with the ions held, on the structure from r²SCAN, in its magnetic order", "program": "dft", "known_error": "In our tests of HSE06 on 15 magnetic insulators, beside four in which it gave no value or didn't finish, the electronic permittivity was typically 6% from the measured one, and no crystal's mean error was much over 10%, except in two compounds of Eu, whose values were 20 and 51% too high."}, "notes": ["The indices and the reflectance, at normal incidence, hold well below the gap and above the vibrations, and the polarisability is by Clausius and Mossotti's relation.", "Tensors have x along a and y in the plane of a and b, and a Born tensor is that of the atom at its site's listed position, with a row for each direction of the field.", "The structure's stability wasn't tested in HSE06.", "The remaining notes are on the crystal's structure and ground state.", "r²SCAN can make the volume of a compound of divalent Eu 5% too small.", "r²SCAN puts europium's filled 4f states too high, so the real gap may be much wider than r²SCAN's.", "r²SCAN can choose the wrong magnetic order, or give one to a crystal that really has none."], "caution": "Some of these results are doubtful; see the notes after them.", "values": {"electronic_permittivity": 4.85, "refractive_index": 2.2, "principal_refractive_indices": [2.201, 2.201, 2.201], "birefringence": 0.0, "reflectance_below_the_gap": 0.141, "electronic_polarisability_Å3_per_formula_unit": 12.8, "electronic_permittivity_tensor": [[4.85, 0, 0], [0, 4.85, 0], [0, 0, 4.85]], "born_charges_e": [{"site": "Eu", "mean": 2.33}, {"site": "Fe", "mean": -1.69}, {"site": "H", "mean": -0.49, "tensor": [[-0.83, 0, 0], [0, -0.33, 0], [0, 0, -0.33]]}]}, "structure": {"cell": {"a": 7.264}, "sites": [["Eu", "8c", 0.25, 0.25, 0.25], ["Fe", "4a", 0, 0, 0], ["H", "24e", 0.2225, 0, 0]], "relaxed_in": "r²SCAN", "starting_structure": "a calculated one from the Materials Project"}, "ground_state": {"method": "r²SCAN", "program": "dft", "energy_above_hull_meV_per_atom": 0, "magnetic_order": "ferromagnetic"}, "notes_on_the_results": {"notes": ["Where the gap without exact exchange is narrow or closed, as it is here, HSE06's electronic permittivity can be far off."]}, "run_times": {"this_property": ["HSE06 single point (9 atoms, 5×5×5 k-mesh, spin-polarised): 14 s on 16 vCPUs (AMD EPYC).", "HSE06 DFPT permittivity and Born charges with their ground state (9 atoms, 5×5×5 k-mesh, further k-points of its own for the field's response, spin-polarised): 80 s on 32 vCPUs (AMD EPYC).", "Together these used 46 vCPU-minutes."]}}